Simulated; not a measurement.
{"formula": "ZrRu5Al4", "space_group": "P4/mmm", "property": "plasma frequency and Fermi velocity", "method": {"name": "r²SCAN", "program": "The DFT code and BoltzTraP2 26.3.1", "known_error": "In our tests on 28 metals, its plasma frequencies missed the measured ones by 13% in the median and were mostly too high, most of all in the magnets Fe and FeSn, at 1.7 and 2.6 times the measured."}, "notes": ["BoltzTraP2 interpolated the bands from 2384 irreducible k-points. The sums over the Fermi surface are at 300 K, without spin–orbit coupling. The plasma frequency is Drude's, unscreened. All electrons are taken to have one mean free path λ, which isn't calculated. Correlations that make electrons heavier are left out."], "structure": {"cell": {"a": 3.065, "c": 15.021}, "sites": [["Zr", "1a", 0, 0, 0], ["Ru", "1d", 0.5, 0.5, 0.5], ["Ru", "2h", 0.5, 0.5, 0.1106], ["Ru", "2h", 0.5, 0.5, 0.3054], ["Al", "2g", 0, 0, 0.2096], ["Al", "2g", 0, 0, 0.4029]], "relaxed_in": "r²SCAN", "starting_structure": "a calculated one from the Alexandria database"}, "values": {"plasma_frequency_eV": 5.66, "rms_fermi_velocity_1e5_m_per_s": 4.68, "resistivity_times_mean_free_path_1e-16_ohm_m2": 8.97, "lowest_plasma_frequency_eV": 4.16, "highest_plasma_frequency_eV": 6.28, "resistivity_times_mean_free_path_along_best_axis_1e-16_ohm_m2": 7.42, "resistivity_times_mean_free_path_along_worst_axis_1e-16_ohm_m2": 15.5}, "ground_state": {"method": "r²SCAN", "program": "dft", "energy_above_hull_meV_per_atom": 45, "magnetic_order": "none"}, "notes_on_the_results": {"notes": ["The plasma frequency is 6.28 eV in the ab plane and 4.16 along c, with a root mean square of 5.66. On their own k-mesh, these sums have 0.79 states per eV and atom at the Fermi level.", "The resistivity times λ is 7.42 × 10⁻¹⁶ Ω m² in the ab plane and 15.5 along c, with a harmonic mean of 8.97."]}, "run_times": {"this_property": ["r²SCAN single point with band energies (10 atoms, 324 k-points, bands at 63 k-points): 15 s on 4 vCPUs (Intel Xeon).", "r²SCAN single point with band energies, 9 runs (10 atoms, 324 k-points): from 9 s (bands at 144 k-points) to 18 s (bands at 1,192 k-points) on 16 vCPUs (Intel Xeon), summing to 1.8 min.", "BoltzTraP2, band interpolation and Boltzmann transport, 5 runs (10 atoms): from 9 s (10 bands, 63 irreducible k-points) to 66 s (12 bands, 2,384 irreducible k-points) on 4 vCPUs (AMD EPYC), summing to 2.0 min.", "Together these used 38 vCPU-minutes."]}}